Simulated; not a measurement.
{"conductor": "WSi2 (C11b)", "grain_boundary": "asymmetric 83° boundary (1 0 -1)/(-3 3 -2)", "series": ["Asymmetric high-angle grain boundaries in WSi2 (C11b)"], "method_of_the_energies": "Plane-wave PAW DFT in our DFT code, at 0 K, without vibrations or spin–orbit coupling. The periodic cell has 240 atoms, and two boundaries about 15 Å apart, which an inversion makes alike. r²SCAN relaxed its atoms (to 0.015 eV/Å, on a coarser mesh, and without the program's test for saddles) and its third vector. The energies are single points on a mesh of 18 k-points in the whole zone, in a single layer along the normal, with a Gaussian smearing of 0.15 eV extrapolated to none, and with the search for lower electronic states on. Those in PBEsol and RPBE are on r²SCAN's structures, scaled evenly to each method's own bulk volume. The plane waves fade out smoothly around 450 eV in r²SCAN, 450 eV in PBEsol and 450 eV in RPBE. The boundary's energy is the excess over the perfect crystal, strained as each grain is, on the same k-points in the plane, so that much of their error cancels.", "method_of_the_resistance": "Landauer transmission at zero bias between two semi-infinite perfect crystals, from plane-wave PAW DFT in our DFT code, in r²SCAN, PBEsol, LAK (the meta-GGA of Lebeda, Aschebrock and Kümmel) and PBEsol+SOC (with spin–orbit coupling), all on one structure. The junction's potential comes from a slab of 442 atoms, with about 20 Å or more of each crystal, k-points that span 38 Å or more, a Gaussian smearing of 0.1 eV and no search for lower electronic states. Each crystal's potential comes from a bulk run of its own. The plane waves fade out smoothly around 330 eV in r²SCAN, 330 eV in PBEsol, 570 eV in LAK and 330 eV in PBEsol+SOC. The conductance per area, G, is averaged over the electrons' energies at 300 K, with the atoms at rest, and is summed over 128 inequivalent k-points in r²SCAN, on a fixed mesh of 18×14. With G₁ and G₂ the perfect crystals' ballistic conductances, the specific resistance is 1/G − (1/G₁ + 1/G₂)/2, a formula that takes the arriving electrons' directions to be randomised. 1 fΩ m² is 10⁻¹⁵ Ω m². The junction is one boundary of the periodic cell, cut midway to the next on each side, and not relaxed again. The program's second, refined self-consistent run was left out.", "structure_found_by": "Learned potentials only proposed the structures. 4 independent searches, and one more from their best, made 10,726 trials on the learned PET-MAD-XS, many with annealing, that varied the grains' slide and the boundary's number of atoms, and exchanged unlike atoms, at the crystal's own composition. The learned PET-MAD ranked the best, and another learned potential annealed the lowest again. r²SCAN relaxed 16 candidates, and this is the lowest that ended soundly, as the relaxation's mesh ranked them. No larger repeat was tried, and the search kept the boundary to a layer about 10 Å thick.", "tests": "These tests began from our usual meshes, which have a single layer of k-points along the normal. We tested one randomly drawn high-angle boundary in each of nine conductors, in r²SCAN. Grains about 1.7 times as thick changed the energy by at most 3%. Outside MoSi2, they changed the resistance by 4% in Cu and by under 2% in the rest. In six, 18 Å of each crystal in place of 11, and a finer sum over k-points, each changed the resistance by under 1%. MoSi2's changed by 7% with a longer slab and by 2% with a finer sum. Searches twice as long, from other seeds, changed the energy by at most 1.9% for eight boundaries in elemental metals and eight in compounds, but two of their resistances by 5 and 9%. For one boundary each in CoAl, RhAl, IrAl, NiSi and NiSi2, 22 Å of each crystal in place of 15 changed the resistance by at most 0.4%, though a crystal's potential had strayed by up to 0.5 eV. On 15 ordered grain boundaries in 11 conductors, 25 Å of each crystal in the slab changed the resistance by at most 0.5%. As a second code, SIESTA with TBtrans repeated 21 of our smaller general boundaries and faults in PBEsol, on the same structures and by the same formula. Of those, 9 had guests, and all were drawn at random. Our DFT code's whole resistance differed from SIESTA's by a median 0.9%, and by at most 19%.", "lab_check": "We found no usable measurement of the resistance of a boundary or fault in such a compound. On elemental metals' clean boundaries this method missed its lab check, as in earlier studies, since real polycrystals resisted up to several times as much. These energies haven't been compared with measurements.", "geometry": {"chosen": "At random, from the boundaries with unlike planes on the two sides that fit a small periodic cell, are turned by over 15° and lie over 10° from a symmetric one. It stands for a general boundary, but isn't a draw from a real film's.", "lower grain": {"plane": "(1 0 -1)", "along_x": "[-1 -1 -1]"}, "upper grain": {"plane": "(-3 3 -2)", "along_x": "[-1 -1 0]"}, "disorientation_deg": 83, "that_smallest_equivalent_rotation's_axis_from_the_boundary's_normal_deg": 44, "largest_strain_of_either_grain_in_the_plane_percent": 0.37, "r²SCAN_lattice_constants_A": [3.212, 3.212, 7.804]}, "doubts": ["Some of these results are doubtful; see the notes after them."], "energy_J_m2": {"r²SCAN": 1.83, "PBEsol": 1.79, "RPBE": 1.61}, "resistance": {"r²SCAN": {"specific_resistance_fOhm_m2": 30.4, "conductance_per_fOhm_m2": 0.02667, "perfect_crystal's_ballistic_conductance_per_fOhm_m2": {"lower grain": 0.146, "upper grain": 0.138}, "percent_of_channels_reflected": {"lower grain": 81.7, "upper grain": 80.7}, "percent_that_must_reflect_for_want_of_a_channel_at_the_same_wavevector_of_this_cell": {"lower grain": 29.0, "upper grain": 25.0}, "change_in_the_resistance_on_every_other_k_point_percent": -4.1}, "PBEsol": {"specific_resistance_fOhm_m2": 29.0, "conductance_per_fOhm_m2": 0.02801, "perfect_crystal's_ballistic_conductance_per_fOhm_m2": {"lower grain": 0.156, "upper grain": 0.144}, "percent_of_channels_reflected": {"lower grain": 82.1, "upper grain": 80.6}, "percent_that_must_reflect_for_want_of_a_channel_at_the_same_wavevector_of_this_cell": {"lower grain": 28.0, "upper grain": 22.0}, "change_in_the_resistance_on_every_other_k_point_percent": -6.1}, "LAK": {"specific_resistance_fOhm_m2": 31.5, "conductance_per_fOhm_m2": 0.02578, "perfect_crystal's_ballistic_conductance_per_fOhm_m2": {"lower grain": 0.14, "upper grain": 0.135}, "percent_of_channels_reflected": {"lower grain": 81.6, "upper grain": 80.9}, "percent_that_must_reflect_for_want_of_a_channel_at_the_same_wavevector_of_this_cell": {"lower grain": 29.0, "upper grain": 26.0}, "change_in_the_resistance_on_every_other_k_point_percent": -4.0}, "PBEsol+SOC": {"specific_resistance_fOhm_m2": 29.8, "conductance_per_fOhm_m2": 0.02729, "perfect_crystal's_ballistic_conductance_per_fOhm_m2": {"lower grain": 0.151, "upper grain": 0.14}, "percent_of_channels_reflected": {"lower grain": 81.9, "upper grain": 80.5}, "percent_that_must_reflect_for_want_of_a_channel_at_the_same_wavevector_of_this_cell": {"lower grain": 29.0, "upper grain": 23.0}, "change_in_the_resistance_on_every_other_k_point_percent": -6.5}}, "its_range_across_methods_as_percent_of_their_mean": 8.2, "resistivity_that_one_such_boundary_across_a_line_every_10_nm_would_add_uOhm_cm": {"r²SCAN": 304, "PBEsol": 290, "LAK": 315, "PBEsol+SOC": 298}, "resistance_over_that_of_a_wall_that_scatters_every_electron_at_random": {"r²SCAN": 4.3, "PBEsol": 4.4, "LAK": 4.3, "PBEsol+SOC": 4.3}, "copper_by_the_same_methods": {"of": "the mean of six asymmetric high-angle grain boundaries", "specific_resistance_fOhm_m2": {"r²SCAN": 0.185, "PBEsol": 0.184, "LAK": 0.19}, "this_one's_over_that": {"r²SCAN": 160, "PBEsol": 160, "LAK": 170}}, "another_form_of_this_boundary": {"about": "In r²SCAN, the highest form on which one of the searches ended, as the relaxation's mesh ranked them.", "energy_J_m2": 2.01, "specific_resistance_fOhm_m2": 28.3}, "the_boundary": {"about": "In r²SCAN, against the perfect crystal with as many atoms. An atom is disturbed if its dozen or so nearest neighbours lie, as a root mean square, over 0.26 Å from their places on either side, where one of the wrong element counts as missing.", "repeat's_area_A2": 108.4, "excess_volume_A3_per_A2": 0.24, "disturbed_atoms_per_nm2": 42.5, "thickness_of_their_layer_A": 7.4, "change_in_pairs_within_2.92_A_per_nm2": {"Si–Si": 0.0, "Si–W": -20.3, "W–W": 0.0}, "shortest_distances_A": {"Si–Si": {"here": 2.34, "in_the_bulk": 2.58}, "Si–W": {"here": 2.45, "in_the_bulk": 2.61}, "W–W": {"here": 3.0, "in_the_bulk": 3.21}}, "roomiest_hole's_distance_to_its_atoms_A": {"here": 2.1, "in_the_bulk": 1.74}}, "structure": {"repeat_in_the_plane_A": [[9.0565, 0.0, 0.0], [-0.0274, 11.9651, 0.0]], "lower_crystal": {"fills_the_heights_below_A": 0.0, "vectors_A": [[-1.1389, 2.9913, 0.0], [-3.3893, -2.9913, 0.0], [-1.1479, -0.4336, 2.9707]], "atoms_A": [["W", 5.635, 7.261, 1.485], ["Si", 3.368, 6.405, 0.491], ["Si", 1.133, 5.56, -0.491]]}, "atoms_between_A": [["Si", 7.901, 6.401, 0.484], ["Si", 3.373, 6.401, 0.484], ["Si", 4.513, 3.41, 0.488], ["Si", -0.016, 3.411, 0.488], ["Si", 1.12, 0.425, 0.488], ["Si", 5.649, 0.425, 0.488], ["Si", 6.751, 9.403, 0.498], ["Si", 2.222, 9.403, 0.498], ["W", 2.253, 4.262, 1.472], ["W", 6.781, 4.262, 1.471], ["W", 5.642, 7.27, 1.48], ["W", 1.113, 7.27, 1.48], ["W", 3.387, 1.276, 1.484], ["W", 7.915, 1.276, 1.484], ["W", 9.018, 10.258, 1.498], ["W", 4.49, 10.258, 1.498], ["Si", 3.378, 8.113, 2.459], ["Si", 7.906, 8.113, 2.459], ["Si", 5.657, 2.137, 2.48], ["Si", 1.129, 2.137, 2.48], ["Si", 4.519, 5.132, 2.487], ["Si", -0.009, 5.132, 2.487], ["Si", 2.232, 11.114, 2.488], ["Si", 6.761, 11.114, 2.488], ["Si", 6.772, 5.943, 3.436], ["Si", 2.244, 5.943, 3.436], ["Si", 3.372, 2.975, 3.459], ["Si", 7.9, 2.975, 3.459], ["Si", 4.52, 0.005, 3.475], ["Si", -0.009, 0.005, 3.475], ["Si", 5.599, 8.984, 3.505], ["Si", 1.071, 8.984, 3.505], ["W", -0.015, 6.816, 4.408], ["W", 4.514, 6.816, 4.408], ["W", 1.116, 3.831, 4.428], ["W", 5.644, 3.831, 4.428], ["W", 3.355, 9.845, 4.451], ["W", 7.884, 9.845, 4.451], ["W", 2.248, 0.849, 4.464], ["W", 6.776, 0.849, 4.464], ["Si", 2.334, 7.686, 5.285], ["Si", 6.862, 7.686, 5.285], ["Si", 3.369, 4.666, 5.431], ["Si", 7.898, 4.666, 5.431], ["Si", 5.624, 10.719, 5.494], ["Si", 1.096, 10.719, 5.494], ["Si", 4.509, 1.694, 5.505], ["Si", 9.037, 1.694, 5.505], ["Si", 1.051, 5.487, 6.413], ["Si", 5.579, 5.487, 6.413], ["Si", 3.344, 11.554, 6.415], ["Si", 7.872, 11.554, 6.414], ["Si", 2.203, 2.485, 6.471], ["Si", 6.731, 2.485, 6.471], ["Si", 8.216, 9.152, 6.892], ["Si", 3.688, 9.152, 6.892], ["Si", 5.547, 7.753, 7.29], ["Si", 1.019, 7.753, 7.29], ["W", 4.486, 3.417, 7.342], ["W", 9.015, 3.417, 7.342], ["W", 7.854, 6.476, 7.384], ["W", 3.326, 6.476, 7.384], ["W", 5.62, 0.388, 7.519], ["W", 1.092, 0.388, 7.519], ["Si", 2.312, 4.272, 8.204], ["Si", 6.84, 4.272, 8.204], ["Si", 3.314, 1.434, 8.484], ["Si", 7.842, 1.434, 8.484], ["W", 3.332, 10.848, 8.799], ["W", 7.86, 10.848, 8.799], ["Si", 5.603, 9.752, 8.872], ["Si", 1.075, 9.752, 8.872], ["Si", 7.844, 8.299, 9.336], ["Si", 3.316, 8.299, 9.336], ["W", 1.067, 7.03, 9.625], ["W", 5.595, 7.03, 9.625], ["Si", 3.377, 5.778, 9.869], ["Si", 7.905, 5.778, 9.869], ["Si", 5.479, 4.425, 10.106], ["Si", 0.95, 4.425, 10.106], ["Si", 1.078, 1.823, 10.117], ["Si", 5.607, 1.823, 10.118], ["W", 7.86, 3.184, 10.352], ["W", 3.332, 3.184, 10.352], ["Si", 7.88, 0.613, 10.785], ["Si", 3.352, 0.613, 10.785], ["W", 5.584, 11.325, 10.947], ["W", 1.056, 11.325, 10.947], ["Si", 7.849, 10.025, 11.254], ["Si", 3.321, 10.025, 11.254], ["Si", 5.592, 8.741, 11.462], ["Si", 1.064, 8.741, 11.462], ["W", 3.326, 7.463, 11.813], ["W", 7.855, 7.463, 11.813], ["Si", 1.069, 6.192, 12.052], ["Si", 5.597, 6.192, 12.052], ["Si", 7.848, 4.888, 12.308], ["Si", 3.319, 4.888, 12.308], ["W", 1.072, 3.628, 12.534], ["W", 5.6, 3.628, 12.534], ["Si", 7.864, 2.33, 12.736], ["Si", 3.336, 2.33, 12.736], ["Si", 5.607, 1.048, 12.923], ["Si", 1.078, 1.048, 12.923], ["W", 7.846, 11.726, 13.242], ["W", 3.317, 11.726, 13.242], ["Si", 5.582, 10.467, 13.457], ["Si", 1.053, 10.467, 13.457], ["Si", 3.322, 9.164, 13.745], ["Si", 7.85, 9.164, 13.745], ["W", 1.059, 7.894, 13.993], ["W", 5.588, 7.894, 13.993], ["Si", 3.326, 6.611, 14.259], ["Si", 7.854, 6.611, 14.259], ["Si", 1.062, 5.304, 14.49], ["Si", 5.59, 5.304, 14.49], ["W", 7.858, 4.035, 14.762], ["W", 3.33, 4.035, 14.762], ["Si", 5.597, 2.764, 14.985], ["Si", 1.069, 2.764, 14.985]], "upper_crystal": {"fills_the_heights_above_A": 15.101, "vectors_A": [[4.5282, 0.0, 0.0], [-0.0274, 11.9651, 0.0], [-2.2554, -3.8437, 0.7429]], "atoms_A": [["W", 5.604, 0.198, 15.473], ["Si", 5.598, 2.772, 14.975], ["Si", 5.593, 5.311, 14.484]]}}, "notes_on_the_results": {"doubts": ["This conductor has so few channels that over a quarter find none across the boundary at the same wavevector of this repeat. A boundary with no short repeat may resist quite differently.", "In r²SCAN, PBEsol, LAK and PBEsol+SOC: a crystal has few channels. "]}, "run_times": ["r²SCAN relaxation of the bulk, in our DFT code (3 atoms): 50 s on 16 vCPUs (AMD EPYC).", "r²SCAN relaxation of the two strained crystals, in our DFT code (3 atoms): 33 s on one H100.", "search for the boundary's low forms, on the learned potentials PET-MAD-XS and PET-MAD, 5 runs: 6,026 to 6,072 s each on 32 vCPUs (AMD EPYC, Intel Xeon).", "anneals by molecular dynamics, and relaxations with a learned potential, and not DFT, 2 runs (240 to 264 atoms): 357 to 410 s each on one shared H100.", "r²SCAN relaxation of a form of the boundary, in our DFT code, 16 runs (240 to 264 atoms): 231 to 710 s each on 16 vCPUs (AMD EPYC, AMD EPYC 9755, Intel Xeon, Intel Xeon 6975P-C, Intel Xeon Platinum 8259CL).", "r²SCAN single points of the grains' perfect crystals, in our DFT code, 2 runs (3 atoms): 17 to 50 s each on 16 vCPUs (Intel Xeon, Intel Xeon 6975P-C).", "r²SCAN single point of the bicrystal, in our DFT code (240 atoms): 1,914 s on 32 vCPUs (AMD EPYC 9755).", "PBEsol relaxation of the bulk, in our DFT code (3 atoms): 18 s on one H200.", "PBEsol single point of the bicrystal, in our DFT code (240 atoms): 35 s on one H100.", "PBEsol single points of the grains' perfect crystals, in our DFT code (3 atoms): 41 s on 16 vCPUs (AMD EPYC 9755).", "RPBE relaxation of the bulk, in our DFT code (3 atoms): 15 s on one H200.", "RPBE single point of the bicrystal, in our DFT code (240 atoms): 41 s on one H100.", "RPBE single points of the grains' perfect crystals, in our DFT code (3 atoms): 39 s on 16 vCPUs (Intel Xeon 6975P-C).", "r²SCAN transmission in our DFT code, 2 runs (442 to 454 atoms): 353 to 490 s each on one H100.", "PBEsol transmission in our DFT code (442 atoms): 464 s on one H100.", "LAK transmission in our DFT code (442 atoms): 974 s on one H100.", "PBEsol+SOC transmission in our DFT code (442 atoms): 2,981 s on one H100.", "r²SCAN single point of the bicrystal, in our DFT code (264 atoms): 83 s on one H100."]}